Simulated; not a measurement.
{"material": "amorphous Si₉₂Mg₈ oxide", "nominal_atomic_percent": {"Mg": 2.74, "O": 65.75, "Si": 31.51}, "how_its_cells_were_made": "The learned potential PET-MAD-S 1.6 cooled 6 melts of about 100 atoms (starting temperature 4200 to 4500 K) at 92 to 99 K/ps, with its pressure corrected to DFT's, to 45% of their starting temperature, and then to 300 K in a few ps. VASP, in r²SCAN+rVV10 without spin, then relaxed each glass's atoms and volume at 0 K. Springs kept the hot anions from pairing. So fast a quench leaves more disorder than a real glass has, and the composition may really crystallise or unmix.", "cell": "Number 2 of 6. One cell's values scatter about the glass's.", "atoms_in_the_cell": {"Mg": 3, "O": 67, "Si": 32}, "structure": {"method": "A learned potential's quench, last relaxed in r²SCAN+rVV10 by our DFT code.", "cubic_cell_side_angstrom": 11.352, "positions_angstrom": {"Mg": [[10.24, 0.71, 8.4], [10.87, 8.55, 5.62], [10.31, 1.87, 10.85]], "O": [[7.75, 8.3, 0.82], [4.87, 0.62, 0.06], [7.03, 3.06, 7.87], [0.58, 9.41, 6.84], [4.12, 1.03, 2.69], [6.19, 6.7, 3.92], [10.77, 0.08, 10.28], [3.84, 7.52, 3.3], [7.77, 4.18, 10.1], [11.3, 1.65, 5.01], [3.3, 3.77, 11.04], [8.33, 0.16, 5.07], [10.48, 5.85, 2.54], [5.3, 8.9, 5.02], [6.52, 2.0, 5.48], [2.51, 1.37, 0.79], [10.45, 0.97, 2.62], [10.62, 10.44, 4.3], [9.44, 10.55, 7.7], [1.7, 5.86, 3.19], [3.49, 8.58, 10.9], [1.63, 0.32, 3.59], [8.97, 2.78, 5.14], [7.82, 1.67, 3.08], [11.11, 9.05, 9.31], [10.71, 3.44, 6.82], [9.02, 6.63, 10.61], [0.71, 1.66, 8.13], [8.26, 5.1, 1.2], [10.18, 9.02, 0.31], [5.94, 8.99, 2.49], [6.88, 1.57, 10.09], [8.87, 1.79, 0.65], [3.48, 5.91, 1.25], [9.7, 3.4, 2.56], [6.46, 4.58, 5.64], [4.62, 3.24, 6.78], [8.35, 10.03, 2.82], [8.58, 8.95, 9.65], [2.12, 10.63, 8.54], [3.68, 6.19, 9.94], [7.02, 10.8, 0.67], [1.93, 8.01, 1.63], [8.75, 8.93, 5.18], [0.62, 4.33, 8.87], [2.31, 8.03, 8.59], [6.17, 10.47, 9.55], [7.08, 8.86, 7.42], [11.29, 4.29, 4.46], [1.26, 9.95, 0.01], [9.56, 7.98, 7.37], [8.28, 5.22, 3.85], [3.04, 1.16, 7.03], [3.9, 11.09, 4.87], [10.23, 4.38, 10.92], [3.11, 2.27, 4.72], [5.15, 10.46, 7.15], [7.75, 6.69, 6.02], [3.35, 10.27, 1.48], [2.82, 1.66, 9.58], [9.27, 2.21, 9.15], [4.96, 8.27, 8.77], [0.83, 2.86, 10.95], [1.36, 5.5, 11.09], [3.08, 9.14, 6.43], [2.03, 3.55, 6.81], [11.26, 6.95, 4.83]], "Si": [[0.03, 0.51, 3.86], [3.24, 2.59, 6.3], [8.75, 5.09, 11.02], [7.15, 5.79, 4.84], [5.87, 9.53, 8.28], [0.4, 4.4, 10.46], [3.78, 0.45, 1.23], [2.72, 6.8, 2.39], [9.16, 1.93, 2.17], [10.56, 3.1, 5.24], [6.3, 0.2, 10.76], [0.69, 3.29, 7.65], [4.35, 9.92, 5.86], [7.88, 1.67, 4.69], [5.32, 8.03, 3.65], [2.49, 9.18, 0.67], [8.9, 8.2, 11.04], [9.16, 4.92, 2.54], [2.42, 2.41, 10.94], [7.24, 9.56, 1.7], [3.01, 5.37, 11.16], [8.17, 8.14, 6.52], [11.16, 9.92, 10.69], [9.72, 9.21, 8.47], [1.94, 9.27, 7.58], [8.95, 10.27, 4.28], [3.61, 7.77, 9.51], [2.19, 0.85, 8.35], [7.75, 2.72, 9.31], [6.21, 3.24, 6.49], [3.15, 0.83, 3.97], [0.18, 5.8, 3.81]]}}, "density": {"method": "The volume that VASP's r²SCAN+rVV10 gave after the learned potential's quench.", "known_error": "It was 4% from the measured density (root mean square) in 45 oxide glasses and dense films.", "g_per_cm3": 2.32}, "thermal_conductivity": {"method": "Calculated by the harmonic theory of Allen and Feldman, in r²SCAN+rVV10 without spin, by our plane-wave PAW DFT code. That relaxed the cell's atoms again at its volume, to 0.003 eV/Å, and found its force constants by perturbation theory, at 500 eV and Γ. They were interpolated to 4×4×4 wavevectors, with the long-ranged forces of the Born charges. A mode's diffusivity sums its couplings to the others by the heat flux, and we gave that sum's delta function a Gaussian's standard deviation of 1.4 meV, which is four spacings of the lower half of the modes. The modes have Bose–Einstein statistics, and the structure is frozen at every temperature. Anharmonicity, the long free paths of sound waves, any electrons' heat and a film's interfaces are left out.", "known_error": "It usually reads low, and it failed its check on films. For about 55 bulk oxide glasses at room temperature, it gave a median 0.8 of the measured value, and 0.65 to 1.1 for eight in ten. About a quarter of those were measured as diffusivities, which we multiplied by our own heat capacities. For 19 oxide and nitride films the median was 0.8 too, but that range was 0.5 to 1.6, and it predicted the changes between one laboratory's films no better than assuming none. In–Zn and In–Ga–Zn oxides read 0.45 to 0.75, and no oxide of Hf or Zr could be checked. Other temperatures are nearly unchecked, and the cold values can be much lower still, as Si₃N₄'s was at 100 K.", "at_300_k_w_per_m_k": 0.997, "along_x_y_and_z_at_300_k_w_per_m_k": [0.86, 1.04, 1.09], "by_temperature_w_per_m_k": {"100 K": 0.485, "150 K": 0.686, "200 K": 0.824, "250 K": 0.923, "300 K": 0.997, "400 K": 1.1, "500 K": 1.16, "600 K": 1.2}}, "dielectric_response": {"method": "Perturbation theory in r²SCAN+rVV10 by our DFT code, on a shifted 2×2×2 mesh, with the ions' part from the harmonic modes at Γ. One soft mode can dominate that part in a cell.", "known_error": "These weren't themselves checked against measurements. In 356 oxide cells both constants were a median 2% above those of a method in VASP, whose static constant erred by about 25% against measured oxides. That one was 1.6 to 1.8 times too high for five of nine films with much La or Zr, and only 0.4 to 0.6 of the four highest measured constants, those of Nb₂O₅, SrTa₂O₆, LaLuO₃ and a bismuth borate.", "electronic_dielectric_constant": 2.21, "static_dielectric_constant": 4.25, "mean_born_charges_e": {"Mg": 1.92, "O": -1.63, "Si": 3.23}}, "run_times": ["r²SCAN+rVV10 relaxation, perturbation theory with a field and Allen–Feldman sums in our DFT code (102 atoms): 453 s on 16 vCPUs (AMD EPYC)."]}